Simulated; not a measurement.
{"formula": "CoSi2", "space_group": "Fm-3m", "property": "the elastic constants, and the bulk, shear and Young's moduli, in a hybrid", "method": {"name": "small strains in a hybrid, starting from the crystal as relaxed in r²SCAN0", "program": "dft", "run_in": "r²SCAN0", "as_run": ["The DFT code strained the relaxed crystal in r²SCAN0. Its stresses are corrected for a coarse k-mesh by runs of r²SCAN. r²SCAN has next to no gap there, so that correction is rough. With unscreened exchange a metal's shear constants may be further off."], "in_general": "The crystal is strained slightly along each independent direction, in the hybrid that relaxed it and its own magnetic order. Each cell's atoms are relaxed on a coarse k-mesh, and r²SCAN's change of stress on a fine one corrects for that, except in a magnetic or correlated insulator, or where a strain nearly closes r²SCAN's gap. The moduli are Hill's means at 0 K. The DFT code relaxes the crystal and each strained cell's atoms, and gives the stresses. Our own scripts combine them and fit the constants."}, "caution": "Some of these results are doubtful; see the notes after them.", "structure": {"cell": {"a": 5.268}, "sites": [["Co", "4a", 0, 0, 0], ["Si", "8c", 0.25, 0.25, 0.25]], "relaxed_in": "r²SCAN0", "starting_structure": "a measured one from the Crystallography Open Database"}, "values": {"bulk_modulus_in_GPa": 217, "shear_modulus_in_GPa": 77, "Young's_modulus_in_GPa": 207}, "notes_on_the_results": {"notes": ["The DFT code strained the relaxed crystal in r²SCAN0. Its stresses are corrected for a coarse k-mesh by runs of r²SCAN. r²SCAN has next to no gap there, so that correction is rough. With unscreened exchange a metal's shear constants may be further off.", "Elastic constants in GPa (atoms relaxed under strains of about 2%): C₁₁ = 293, C₁₂ = 179, C₄₄ = 94.7.", "A polycrystal, by Hill's mean: bulk modulus 217 GPa, shear modulus 77.4 GPa, Young's modulus 207 GPa, Poisson's ratio 0.34.", "With 1,000 k-points on the coarse mesh in place of 729, the bulk and shear moduli are 217 and 85.7 GPa, and single strains' stiffnesses move by up to 14%.", "Held at the hybrid's lattice and not its own, and with its atoms relaxed, r²SCAN gives a bulk modulus of 223 GPa and a shear modulus of 84.8 GPa."], "on_the_method": {"caveats": ["With 1,000 k-points on the coarse mesh in place of 729, the bulk and shear moduli are 217 and 85.7 GPa, and single strains' stiffnesses move by up to 14%."]}}, "run_times": {"this_calculation": ["r²SCAN relaxation in a fixed cell for the elastic constants (3 atoms, 20×20×20 k-mesh, 1 step): 4 s on 4 vCPUs (AMD EPYC).", "r²SCAN relaxation in a fixed cell for the elastic constants, 2 runs (3 atoms, 20×20×20 k-mesh, 4 steps): 11 to 12 s each on 16 vCPUs (AMD EPYC).", "r²SCAN0 relaxation in a fixed cell for the elastic constants, 2 runs (3 atoms, 9×9×9 k-mesh): 52 s (3 steps) and 77 s (4 steps) on 16 vCPUs (AMD EPYC).", "r²SCAN single point for the elastic constants, 6 runs (3 atoms): from 3 s (9×9×9 k-mesh) to 18 s (20×20×20 k-mesh) on 4 vCPUs, summing to 49 s.", "r²SCAN0 single point for the elastic constants, 2 runs (3 atoms, 10×10×10 k-mesh): 38 s each on 16 vCPUs (AMD EPYC).", "Together these used 64 vCPU-minutes."]}}